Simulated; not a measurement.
{"property": "adsorption energy", "adsorbate": "ZrCl4", "adsorbate_name": "zirconium tetrachloride", "adsorbate_formula": "Cl4Zr", "surface": "amorphous SiO₂ with 4.1 OH per nm²", "series": ["Adsorption of compounds of Zr on amorphous SiO₂ with 4.1 OH per nm², changing the ligands", "Adsorption of the compounds MCl4 on amorphous SiO₂ with 4.1 OH per nm², changing the central atom M", "Adsorption of ZrCl4 on hydroxylated amorphous oxides, changing the oxide", "Adsorption of ZrCl4 on hydroxylated SiO₂, changing its form and face", "Adsorption of ZrCl4 on the metals, nitrides and oxides that meet in selective deposition, changing the surface", "Adsorption of ZrCl4 on amorphous SiO₂, changing how the surface is ended"], "definition": "The energy of the slab with one adsorbate, less those of the relaxed clean slab and the free adsorbate, so that a negative one means binding. It has no zero-point, thermal or spin–orbit term.", "method": "Plane-wave PAW DFT, with a dipole correction and Gaussian smearing of 0.01 eV, extrapolated to none. r²SCAN+rVV10 relaxed the slabs at a cutoff of 570 eV with the Γ point. rev-vdW-DF2, RPBE-D3, HSE06-D3 and ωB97M-V are self-consistent single points on those structures, at 510 eV (570 for ωB97M-V). D3 is the dftd3 library's, with zero damping for RPBE and Becke–Johnson damping for HSE06. The free adsorbate is in a box, at Γ. The DFT code's cutoffs are the middle of a smooth edge, and its single points have its search for lower electronic states. The slab's runs have no spin, and that with the adsorbate was tested for a magnetic state.", "slab": "The slab was cut from a glass that the learned potential PET-MAD-S 1.6 quenched from the melt, and that r²SCAN+rVV10 relaxed to zero stress. Its lower part is held, and the cut bonds there are capped with H or OH. That potential chose which silanols to condense, and annealed the top, and r²SCAN+rVV10 then chose among several forms. Its cell has 60 O, 29 Si and 12 H, and one adsorbate on one side, which is 0.69 per nm².", "search": "The learned potential PET-MAD with D3 and another learned potential proposed poses from 208 starts and 48 further moves. DFT took a few steps in 10 trials, and went on to relax 4. The search was for the whole molecule, and didn't look for its reactions, whose products may lie much lower. Starts were put in contact, so a barrier may lie between the gas and a structure here.", "known_errors": "Against 14 measured energies of small molecules on hydroxylated silica, r²SCAN+rVV10 failed our check. It missed them by 0.51 eV on average (95% of their mean), mostly binding too strongly, and changes between like cases by 0.30 eV (326%). The other methods' errors in the energies were 83% in rev-vdW-DF2, 78% in RPBE-D3, 101% in HSE06-D3 and 93% in ωB97M-V. All but one of those cases set a powder against the best site of a small patch of glass, which has deep hollows and strained Si. They leave out additions across a Si–O bond, by a rule made after the first results. On quartz, the one crystal, r²SCAN+rVV10's error was 5%. None of those adsorbates had Cl or Zr. In 76 adsorptions of molecules on silicon and, less often, its oxide and nitride, mostly weak ones, the mean differences from our values corrected to CCSD(T) were 8% (0.05 eV) for r²SCAN+rVV10, 10% for rev-vdW-DF2, 12% for ωB97M-V, 15% for RPBE-D3 and 17% for HSE06-D3. In 70 random cases, two searches that were at least as thorough as this one differed by over 0.05 eV in five (by up to 1.2 eV, or about 50%), and in a sixth only one of them found a minimum with the molecule whole. So a lower structure is missed in a few per cent or more. In 25 cases, 1.3 to 2 times the area moved the energy by 0.02 eV on average (1%), and 0.19 at most. In 27 cases on nine crystalline faces, a slab half as thick again moved it by 0.01 eV on average (1%) and 0.08 at most, but on rutile TiO₂(110) the thickness moved it by up to 0.3 eV (12%). ", "notes": ["This is one patch of 1.5 nm² of one glass, whose sites differ from each other and from other patches'. It has strained small rings, and hollows about 5 Å deep.", "The energies here count from a higher, metastable form."], "doubts": ["Some of these results are doubtful; see the notes after them."], "adsorption_energy_eV": {"r²SCAN+rVV10": -1.28, "rev-vdW-DF2": -1.0, "RPBE-D3": -0.88, "HSE06-D3": -1.34, "ωB97M-V": -1.4}, "agreement": "The 5 functionals agree on the sign. They span 0.52 eV, or 41% of r²SCAN+rVV10's value.", "log10_of_the_desorption_rate_per_s": {"about": "Only an estimate, which takes the binding energy for the barrier. Its prefactor of 1e16 per second is assumed, and could be off by two or three powers of ten. Each 0.1 eV of error in the energy is about another, and r²SCAN+rVV10 mostly binds too strongly, so the true rate is probably higher, and may lie outside the range. A reaction may come first.", "150 °C": {"r²SCAN+rVV10": 1, "range_over_the_functionals": [-1, 6]}, "300 °C": {"r²SCAN+rVV10": 5, "range_over_the_functionals": [4, 8]}}, "in_r²SCAN+rVV10": {"geometry": {"about": "A bond here is a distance within 0.4 Å of the sum of two covalent radii, or 0.3 Å with H.", "binding": "Its Zr is bonded to 2 O of the surface. It accepts 1 hydrogen bond.", "bonds_to_the_surface": {"adsorbate Zr (which had bonds to 4 Cl) to surface O (which had bonds to 1 H and 1 Si)": {"ang": [2.33, 2.38], "bond_index_ICOBI": [0.28, 0.24]}}, "hydrogen_bonds_ang": [{"surface O–H···Cl": 2.39}], "height_of_its_lowest_Cl_over_the_outermost_O_ang": 0.04, "its_most_changed_bonds_free_and_adsorbed_ang": {"Zr–Cl": [[2.323, 2.438], [2.324, 2.418], [2.323, 2.375], [2.323, 2.332]]}, "largest_move_in_the_slab_but_for_H_ang": {"O": 1.12}, "shortest_distance_to_its_periodic_images_ang": 8.08}, "parts_of_the_energy_eV": {"straining_the_slab": 0.54, "straining_the_adsorbate": 0.92, "joining_the_two_in_those_shapes": -2.74}, "rVV10's_term_within_the_whole_eV": -0.44, "bader_charges_e": {"net_on_the_adsorbate's_atoms": -0.04, "at_its_closest_bonds_before_and_after": {"adsorbate Zr (which had bonds to 4 Cl)": [2.35, 2.47], "surface O (which had bonds to 1 H and 1 Si)": [-1.45, -1.47]}}, "dipole_of_the_free_adsorbate_debye": 0.01, "shift_of_the_vacuum_level_on_adsorption_eV": 0.74, "vibrations": {"about": "Harmonic and unscaled. The slab is fixed but for atoms bonded to the adsorbate (unless 6.5 or more times as heavy as their partner), so some modes are partly the slab's. The zero-point change is with all of it fixed. The adsorbed list has only modes with over 12% of their kinetic energy on the adsorbate, so it may lack the Zr–O stretching against the surface, in which mostly the slab's lighter atom moves. Modes against the surface are rough, and those under 100 cm⁻¹ aren't listed.", "free_per_cm": [425, 423, 422, 373, 105, 104, 104], "adsorbed_per_cm": [400, 367, 351, 345, 300, 160, 149, 134, 126, 106, 103], "change_of_zero_point_energy_on_adsorption_eV": 0.02}, "other_relaxed_structures": [{"binding": "Its Zr is bonded to 2 O of the surface. It accepts 1 hydrogen bond.", "closest_bonds": ["adsorbate Zr (which had bonds to 4 Cl) to surface O (which had bonds to 1 H and 1 Si), 2.32 Å", "adsorbate Zr (which had bonds to 4 Cl) to surface O (which had bonds to 1 H and 1 Si), 2.38 Å"], "energy_from_the_same_zero_eV": -1.25}, {"binding": "Its Zr is bonded to 1 O of the surface.", "closest_bonds": ["adsorbate Zr (which had bonds to 4 Cl) to surface O (which had bonds to 1 H and 1 Si), 2.46 Å"], "energy_from_the_same_zero_eV": -0.94}], "structure": {"about": "In Å, from the slab's nearest atom, with z along the outward normal.", "cell_ang": [[12.048, 0.0, 0.0], [-0.184, 12.041, 0.0], [0.0, 0.0, 32.0]], "adsorbate": ["Zr 0.23 -1.40 1.85", "Cl -0.73 0.14 3.31", "Cl 2.45 -0.40 1.72", "Cl 0.94 -3.25 3.15", "Cl -1.81 -2.46 1.08"], "nearest_atoms_of_the_slab": ["O 0.00 0.00 0.00", "O 0.93 -2.54 -0.12", "H 0.07 -4.67 1.42", "H 0.88 0.41 -0.08", "H 3.83 1.89 1.48", "H 0.24 -2.23 -0.74", "O -2.56 0.34 -0.09", "O 0.32 -5.07 0.58", "O 3.36 0.71 -1.20", "O 3.96 2.48 0.73", "O -4.76 -1.08 -0.16", "Si 3.08 2.19 -0.58", "O 1.47 2.33 -0.32", "Si -3.69 -0.27 -1.06", "O -2.96 -1.25 -2.12", "Si 1.29 -4.14 -0.34", "Si -1.20 0.97 -0.63", "O 2.82 -4.30 0.07", "O -0.59 -2.57 -2.53", "O 5.09 -2.84 0.32"]}}, "orbital_levels_from_the_vacuum_eV": {"about": "A thin slab's edges differ from a thick crystal's, and may be those of either face. An empty level within 1.2 eV of the vacuum is left out.", "r²SCAN+rVV10": {"clean_slab_over_the_whole_zone": {"highest_filled": -8.15, "lowest_empty": -1.94}, "free_adsorbate": {"highest_filled": -8.67, "lowest_empty": -3.37}, "with_the_adsorbate_on_the_mesh": {"highest_filled": -8.2, "lowest_empty": -3.61, "shares_of_those_on_the_adsorbate": [0.94, 0.93]}}, "HSE06": {"clean_slab_over_the_whole_zone": {"highest_filled": -9.09, "lowest_empty": -1.75}, "free_adsorbate": {"highest_filled": -9.3, "lowest_empty": -3.11}, "with_the_adsorbate_on_the_mesh": {"highest_filled": -8.82, "lowest_empty": -3.3, "shares_of_those_on_the_adsorbate": [0.95, 0.93]}}}, "notes_on_the_results": {"doubts": ["An atom of the slab more than 5 Å from the adsorbate moved by 1.0 Å, so the value may depend on the size of the cell."]}, "runs_below": "They are those on the slab with its adsorbate, and any that ran out of memory. The references' had like inputs, and are left out with their warnings. The first steps were stopped after six on purpose, which the DFT code can call a failure.", "run_times": ["relaxations with a learned potential, and not DFT (106 atoms): 37 s on one shared H100.", "search for poses with the learned potential PET-MAD-S 1.6.0 and D3 (106 atoms): 1,879 s on 16 vCPUs (AMD EPYC).", "r²SCAN+rVV10 first steps from several poses in the DFT code, 3 runs (106 atoms): 158 to 314 s each on 8 vCPUs (AMD EPYC).", "r²SCAN+rVV10 relaxation, 4 runs (106 atoms): 44 to 219 s each on 8 vCPUs (AMD EPYC).", "r²SCAN+rVV10 forces at displaced structures, for vibrations, in the DFT code (106 atoms): 1,483 s on 8 vCPUs (AMD EPYC).", "r²SCAN+rVV10 single point, 3 runs (106 atoms): 223 to 254 s each on 8 vCPUs (AMD EPYC).", "rev-vdW-DF2 and RPBE single points (106 atoms): 52 s on 8 vCPUs (AMD EPYC).", "HSE06 single point (106 atoms): 19 s on one H200.", "ωB97M-V single point (106 atoms): 27 s on one H200."]}